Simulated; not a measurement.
{"property": "hyperfine couplings of a paramagnetic defect, as ESR and ENDOR would see them", "host": "β-Ga₂O₃", "formula": "Ga2O3", "defect": "Mg on a site of Ga next to Sn on a site of Ga", "symbol": "Mg_Ga–Sn_Ga", "charge": 1, "spin_S": "1/2", "lies_on": "site 2 of Ga's 2 kinds (6 O at a mean 2.00 Å in the crystal) and site 2 of Ga's 2 kinds (6 O at a mean 2.00 Å in the crystal)", "method": "Every coupling is calculated by DFT, and not measured, in the plane-wave PAW program VASP 6.6.1 (a patched build), with the tensors as in Szász, Hornos, Marsman and Gali (Phys. Rev. B 88, 075202). Each is under its method's name: the screened hybrid HSE06; DD-PBE0, an unscreened hybrid with a share of 1/ε∞ = 0.265 of exact exchange (with ε∞ from r²SCAN in our DFT code); the meta-GGA r²SCAN; or the GGA PBEsol. With less exact exchange a trapped carrier tends to spread further. The cell has 170 sites, on r²SCAN's lattice from our DFT code, with the Γ point alone, a cutoff of 405 eV and the PAW files Ga_d_GW, Mg_pv, O and Sn_d_GW. The starting structure and the spin came from an earlier search over sites, shapes and spins, in r²SCAN and HSE06 in our DFT code. HSE06 relaxed it at that spin, aiming at forces under 0.05 eV/Å. Each method was then made self-consistent at that one structure and spin, from HSE06's orbitals. The contact term includes VASP's perturbative term for the core's polarisation at O, which VASP finds with a GGA's potential in every method. It leaves out the frozen core's polarisation at Ga, Mg and Sn. The calculation is scalar-relativistic, with no spin–orbit coupling, and so has no g shift and no orbital term. It has no vibrations either. Nuclear spins, moments and abundances are from EasySpin's table, after Stone (IAEA INDC(NDS)-0658 and 0650).", "lab_check": "For nuclei other than transition-metal guests' own, the method passed its check against 73 measured couplings of 45 centres: HSE06's median error in a coupling's size was 7%, with 65 within 30%. DD-PBE0's was 7%, r²SCAN's 10% and PBEsol's 19%. HSE06's median error in 16 measured quadrupole couplings' sizes was 8%, and 58 of 71 centres had the point group of their source's model. Signs weren't checked, and many of the measured values were read from abstracts or from others' tables. Another 8 measured centres have no finished calculation.", "known_error": "In tests in HSE06 on a few centres, the largest coupling of the atom with the most spin changed by up to 7% in a cell twice as large (5 centres, in SiC, AlN, Si₃N₄ and HfO₂), by up to 3% with a higher cutoff and finer grids (9 centres), and by under 1% when relaxed further (10). In the first two of those tests, weaker couplings changed by up to 11% and 6%. All of those were at the Γ point. For five more centres in smaller cells of InGaZnO₄, In₂O₃ and ZnO, three of them at a mean-value point, the higher cutoff and finer grids changed none by over 4%. In narrower gaps the spin reaches further, and the errors are larger: for Se⁺ in Si, in PBEsol, 512 sites on a mesh changed the nearest Si's coupling by about 20%, and a weaker one by over a factor of two. Each PAW file was tested on a few small radicals or free ions, against all-electron X2C in PySCF in the same functional, with the coupling's operator by our own code. Each isotope below has VASP's error in a for the worst test with s-like spin, and for the worst with pure p or d spin, whose a comes from polarisation alone, where there was such a test. Those errors are percentages of the all-electron HSE06 value, and a positive one lies on the side away from zero. With p or d spin, much of r²SCAN's and PBEsol's difference from HSE06 in a is this error in the core's treatment, so b and the atoms' spins compare the functionals more fairly. The field gradients weren't tested in that way. Quadrupole couplings of B, Zn, Ga, Ge and In may be somewhat off. Searching 61 defects again, with three times the random moves, found a lower state at 7 of their 183 stable charges (4%).", "definitions": "Couplings are for H = S·A·I, with the state's whole spin S, and include the sign of the isotope's magnetic moment. The isotropic part a is the contact term. The axial part b is half of the dipolar principal value of largest size, so an axial tensor has a + 2b along its axis and a − b across it. At g = 2, 28.0 MHz splits a line by 1 mT. Vzz is the electric field gradient's principal value of largest size, and η is |Vxx − Vyy|/|Vzz|. In the methods other than HSE06, b and Vzz are from the principal values whose axes lie nearest to HSE06's. An atom's spin is the net spin, in electrons, of all the space that is nearer to it than to any other atom, so a vacancy's is shared among its neighbours. The parts by angular momentum are those within its PAW sphere, which misses much of a diffuse orbital and can take in some of a neighbour's. Places are in Å from the defect's middle. They and the axes are in the Cartesian frame of the primitive cell below. A small v is a vacancy.", "structure_in_HSE06": {"in_words": "One Mg lies on a 6-fold site of Ga, with 6 O at 1.98 to 2.12 Å. One Sn lies on a 6-fold site of Ga, with 6 O at 1.99 to 2.11 Å. Those two atoms are 3.04 Å apart.", "atoms_as_element_x_y_z_spin": ["Mg 0.00 -1.52 0.04 0.00", "Sn 0.00 1.52 -0.04 0.00", "O -1.93 -1.54 -0.43 0.03", "O 0.40 0.00 -1.26 0.00", "O -1.98 1.52 -0.40 0.00", "O 0.35 3.11 -1.24 0.00", "O 1.95 -1.53 0.68 0.01", "O 1.96 1.54 0.63 0.00", "O -0.14 0.05 1.43 0.00", "O -0.14 -3.13 1.37 0.00", "O -0.16 3.07 1.38 0.00", "O 0.31 -3.12 -1.31 0.87"]}, "spin_on_all_atoms_by_element": {"HSE06": {"Ga": -0.01, "Mg": 0.0, "O": 1.02, "Sn": 0.0}, "DD-PBE0": {"Ga": -0.01, "Mg": 0.0, "O": 1.02, "Sn": 0.0}, "r²SCAN": {"Ga": -0.02, "Mg": 0.0, "O": 1.02, "Sn": 0.0}, "PBEsol": {"Ga": -0.01, "Mg": 0.0, "O": 1.02, "Sn": 0.0}}, "isotopes": {"²⁵Mg": {"I": "5/2", "γ/2π_MHz/T": -2.608, "Q_barn": 0.199, "natural_abundance_percent": 10.0, "tests_on_radicals": {"with s-like spin": {"all_electron_a_in_HSE06_MHz": -177, "VASP's_error_percent": {"HSE06": 0, "r²SCAN": -6, "PBEsol": 0}}, "VASP's_error_in_b_in_HSE06_percent": 1}}, "¹¹⁹Sn": {"I": "1/2", "γ/2π_MHz/T": -15.966, "natural_abundance_percent": 8.59, "tests_on_radicals": {"with s-like spin": {"all_electron_a_in_HSE06_MHz": -4108, "VASP's_error_percent": {"HSE06": -2, "r²SCAN": -3, "PBEsol": 4}}, "with pure p spin": {"all_electron_a_in_HSE06_MHz": -1134, "VASP's_error_percent": {"HSE06": -9, "r²SCAN": -22, "PBEsol": 8}}, "VASP's_error_in_b_in_HSE06_percent": 0}}, "¹⁷O": {"I": "5/2", "γ/2π_MHz/T": -5.774, "Q_barn": -0.0256, "natural_abundance_percent": 0.038, "tests_on_radicals": {"with s-like spin": {"all_electron_a_in_HSE06_MHz": -275, "VASP's_error_percent": {"HSE06": 3, "r²SCAN": 15, "PBEsol": 6}}, "with pure p spin": {"all_electron_a_in_HSE06_MHz": -58.8, "VASP's_error_percent": {"HSE06": 5, "r²SCAN": 69, "PBEsol": 19}}, "VASP's_error_in_b_in_HSE06_percent": 2}}, "⁶⁹Ga": {"I": "3/2", "γ/2π_MHz/T": 10.248, "Q_barn": 0.171, "natural_abundance_percent": 60.108, "tests_on_radicals": {"with s-like spin": {"all_electron_a_in_HSE06_MHz": 1783, "VASP's_error_percent": {"HSE06": -1, "r²SCAN": -3, "PBEsol": 0}}, "with pure p spin": {"all_electron_a_in_HSE06_MHz": -310, "VASP's_error_percent": {"HSE06": 22, "r²SCAN": 31, "PBEsol": 5}}, "VASP's_error_in_b_in_HSE06_percent": -2}}}, "about_the_shells": "No symmetry was imposed on the runs. The approximate point group has those of the crystal's operations that keep the nearby atoms within 0.07 Å (0.2 Å in a flexible network, if its bonds match), and the main spins and their couplings within 15%, in HSE06 or on a mesh if one was run. Spins and tensors are averaged over it, since the supercell and its k-point often have less symmetry than the defect. Where they split like nuclei by more than that, the group found is too low. A shell is the nuclei of one element that lie about as far from the defect's middle and whose principal values match within about 5% of the largest, by symmetry or by chance. Its values are their mean, and its place, neighbours and axis are those of one of them. Only the defect's own atoms, those with the most spin and the most strongly coupled are given, and none that lies nearly as close to the defect's image in the next cell. The values are for one frozen structure, whose spin can be gathered on fewer atoms than ESR finds. A real centre that hops or tunnels between like distortions shows their average, and one on another of the host's sites may differ.", "approximate_point_group": "C1", "shells": [{"nucleus": "²⁵Mg", "count": 1, "role": "the defect's own", "place_Å": "0.00 -1.52 0.04", "from_the_nearest_atom_with_the_most_spin_Å": 2.12, "neighbours": "6 O at 1.98 to 2.12 Å", "spin_on_each_atom": {"HSE06": -0.004, "DD-PBE0": -0.003, "r²SCAN": -0.004, "PBEsol": -0.003}, "spin_in_its_sphere_in_HSE06": {"s": -0.001, "p": -0.001}, "isotropic_a_MHz": {"HSE06": 2.08, "DD-PBE0": 2.05, "r²SCAN": 2.08, "PBEsol": 1.84}, "axial_b_MHz": {"HSE06": -0.29, "DD-PBE0": -0.3, "r²SCAN": -0.19, "PBEsol": -0.15}, "principal_values_in_HSE06_MHz": [2.37, 2.37, 1.49], "axis_of_b_in_HSE06": "-0.13 0.78 0.61", "quadrupole_coupling_eQVzz/h_MHz": {"HSE06": 7.79, "DD-PBE0": 7.81, "r²SCAN": 6.85, "PBEsol": 5.38}, "η_in_HSE06": 0.69}, {"nucleus": "¹¹⁹Sn", "count": 1, "role": "the defect's own", "place_Å": "0.00 1.52 -0.04", "from_the_nearest_atom_with_the_most_spin_Å": 4.82, "neighbours": "6 O at 1.99 to 2.11 Å", "spin_on_each_atom": {"HSE06": 0.0, "DD-PBE0": 0.0, "r²SCAN": 0.0, "PBEsol": 0.0}, "isotropic_a_MHz": {"HSE06": 1.39, "DD-PBE0": 1.3, "r²SCAN": 4.15, "PBEsol": 7.64}, "axial_b_MHz": {"HSE06": -0.21, "DD-PBE0": -0.21, "r²SCAN": -0.18, "PBEsol": -0.14}, "principal_values_in_HSE06_MHz": [1.66, 1.54, 0.96], "axis_of_b_in_HSE06": "-0.02 1.00 0.08"}, {"nucleus": "¹⁷O", "count": 1, "role": "the one with the most spin in HSE06", "place_Å": "0.31 -3.12 -1.31", "neighbours": "2 Ga at 1.92 to 2.09 Å and 1 Mg at 2.12 Å", "spin_on_each_atom": {"HSE06": 0.874, "DD-PBE0": 0.886, "r²SCAN": 0.725, "PBEsol": 0.527}, "spin_in_its_sphere_in_HSE06": {"s": 0.013, "p": 0.694}, "isotropic_a_MHz": {"HSE06": -52.5, "DD-PBE0": -53.9, "r²SCAN": -89.6, "PBEsol": -21.7}, "core's_part_of_a_in_HSE06_MHz": 110, "axial_b_MHz": {"HSE06": -129, "DD-PBE0": -131, "r²SCAN": -109, "PBEsol": -76.8}, "principal_values_in_HSE06_MHz": [-311, 77.7, 75.2], "axis_of_b_in_HSE06": "1.00 -0.02 -0.08", "quadrupole_coupling_eQVzz/h_MHz": {"HSE06": -14.1, "DD-PBE0": -14.3, "r²SCAN": -10.9, "PBEsol": -6.35}, "η_in_HSE06": 0.42}, {"nucleus": "⁶⁹Ga", "count": 1, "place_Å": "-0.16 -3.06 -3.16", "from_the_nearest_atom_with_the_most_spin_Å": 1.92, "neighbours": "4 O at 1.81 to 1.92 Å", "spin_on_each_atom": {"HSE06": -0.005, "DD-PBE0": -0.005, "r²SCAN": -0.006, "PBEsol": -0.003}, "spin_in_its_sphere_in_HSE06": {"s": -0.004, "p": -0.01, "d": 0.005}, "isotropic_a_MHz": {"HSE06": -75.1, "DD-PBE0": -74.6, "r²SCAN": -74.9, "PBEsol": -56.5}, "axial_b_MHz": {"HSE06": 2.08, "DD-PBE0": 2.11, "r²SCAN": 1.83, "PBEsol": 1.78}, "principal_values_in_HSE06_MHz": [-78.7, -75.7, -71.0], "axis_of_b_in_HSE06": "-0.59 0.02 0.81", "quadrupole_coupling_eQVzz/h_MHz": {"HSE06": 34.5, "DD-PBE0": 34.9, "r²SCAN": 29.8, "PBEsol": 25.5}, "η_in_HSE06": 0.24}, {"nucleus": "⁶⁹Ga", "count": 1, "place_Å": "-0.01 -4.66 0.08", "from_the_nearest_atom_with_the_most_spin_Å": 2.09, "neighbours": "6 O at 1.93 to 2.09 Å", "spin_on_each_atom": {"HSE06": -0.006, "DD-PBE0": -0.006, "r²SCAN": -0.006, "PBEsol": -0.005}, "spin_in_its_sphere_in_HSE06": {"s": -0.003, "p": -0.005}, "isotropic_a_MHz": {"HSE06": -41.3, "DD-PBE0": -40.7, "r²SCAN": -42.3, "PBEsol": -39.9}, "axial_b_MHz": {"HSE06": -0.34, "DD-PBE0": -0.33, "r²SCAN": -0.59, "PBEsol": -0.39}, "principal_values_in_HSE06_MHz": [-41.9, -41.2, -40.6], "quadrupole_coupling_eQVzz/h_MHz": {"HSE06": 18.9, "DD-PBE0": 19.2, "r²SCAN": 16.0, "PBEsol": 13.0}, "η_in_HSE06": 0.14}, {"nucleus": "¹⁷O", "count": 1, "place_Å": "-1.87 -4.55 -0.40", "from_the_nearest_atom_with_the_most_spin_Å": 2.76, "neighbours": "3 Ga at 1.85 to 1.93 Å", "spin_on_each_atom": {"HSE06": 0.031, "DD-PBE0": 0.029, "r²SCAN": 0.047, "PBEsol": 0.06}, "spin_in_its_sphere_in_HSE06": {"s": 0.001, "p": 0.029}, "isotropic_a_MHz": {"HSE06": -5.14, "DD-PBE0": -5.31, "r²SCAN": -6.62, "PBEsol": -3.68}, "core's_part_of_a_in_HSE06_MHz": 4.72, "axial_b_MHz": {"HSE06": -6.0, "DD-PBE0": -5.72, "r²SCAN": -8.42, "PBEsol": -9.68}, "principal_values_in_HSE06_MHz": [-17.1, 0.95, 0.78], "axis_of_b_in_HSE06": "0.71 0.42 -0.57", "quadrupole_coupling_eQVzz/h_MHz": {"HSE06": 6.65, "DD-PBE0": 6.66, "r²SCAN": 6.18, "PBEsol": 5.87}, "η_in_HSE06": 0.13}, {"nucleus": "¹⁷O", "count": 1, "place_Å": "-1.93 -1.54 -0.43", "from_the_nearest_atom_with_the_most_spin_Å": 2.89, "neighbours": "2 Ga at 1.81 to 1.82 Å and 1 Mg at 1.98 Å", "spin_on_each_atom": {"HSE06": 0.027, "DD-PBE0": 0.025, "r²SCAN": 0.059, "PBEsol": 0.089}, "spin_in_its_sphere_in_HSE06": {"s": 0.001, "p": 0.025}, "isotropic_a_MHz": {"HSE06": -4.99, "DD-PBE0": -5.03, "r²SCAN": -8.79, "PBEsol": -5.3}, "core's_part_of_a_in_HSE06_MHz": 4.01, "axial_b_MHz": {"HSE06": -5.07, "DD-PBE0": -4.7, "r²SCAN": -9.88, "PBEsol": -13.8}, "principal_values_in_HSE06_MHz": [-15.1, 0.16, 0.0], "axis_of_b_in_HSE06": "0.68 -0.41 -0.61", "quadrupole_coupling_eQVzz/h_MHz": {"HSE06": 5.63, "DD-PBE0": 5.64, "r²SCAN": 4.92, "PBEsol": 4.32}, "η_in_HSE06": 0.54}, {"nucleus": "¹⁷O", "count": 1, "place_Å": "2.75 -4.54 -2.42", "from_the_nearest_atom_with_the_most_spin_Å": 3.03, "neighbours": "3 Ga at 1.84 to 1.96 Å", "spin_on_each_atom": {"HSE06": 0.022, "DD-PBE0": 0.02, "r²SCAN": 0.042, "PBEsol": 0.055}, "spin_in_its_sphere_in_HSE06": {"s": 0.001, "p": 0.02}, "isotropic_a_MHz": {"HSE06": -4.17, "DD-PBE0": -4.1, "r²SCAN": -7.09, "PBEsol": -4.52}, "core's_part_of_a_in_HSE06_MHz": 3.32, "axial_b_MHz": {"HSE06": -4.22, "DD-PBE0": -3.92, "r²SCAN": -7.24, "PBEsol": -8.66}, "principal_values_in_HSE06_MHz": [-12.6, 0.1, -0.01], "axis_of_b_in_HSE06": "0.89 -0.36 -0.30", "quadrupole_coupling_eQVzz/h_MHz": {"HSE06": 4.71, "DD-PBE0": 4.73, "r²SCAN": 4.2, "PBEsol": 4.05}, "η_in_HSE06": 0.44}], "agreement_between_methods": {"about": "Each is against HSE06. The overlap is 1 − Σ|s − s′|/Σ(|s| + |s′|) over all atoms, and is 1 where their spins are the same. The counts and the mean are over the shells above that have a principal value of 5 MHz or more in HSE06, and the mean is of the changes' sizes, in the principal value whose axis lies nearest to that of HSE06's largest. DD-PBE0 has nearly HSE06's share of exact exchange in this host, so their agreement is little test.", "DD-PBE0": {"overlap_of_the_atoms'_spins": 0.99, "shells_with_the_same_sign_of_a": "6 of 6", "same_strongest_shell": true, "mean_change_in_the_largest_principal_value_percent": 3}, "r²SCAN": {"overlap_of_the_atoms'_spins": 0.85, "shells_with_the_same_sign_of_a": "6 of 6", "same_strongest_shell": true, "mean_change_in_the_largest_principal_value_percent": 34}, "PBEsol": {"overlap_of_the_atoms'_spins": 0.66, "shells_with_the_same_sign_of_a": "6 of 6", "same_strongest_shell": true, "mean_change_in_the_largest_principal_value_percent": 49}}, "host_crystal": {"space_group": "C2/m", "primitive_cell_Å": ["0.0000 3.0398 0.0000", "-1.3888 0.0000 5.6410", "6.1283 -1.5199 0.0022"], "supercell_matrix": [[-2, -2, -1], [-4, 1, 0], [1, -1, -2]], "nearest_image_Å": 12.6}, "run_times": ["a rough start in PBEsol or PBEsol+U, an HSE06 relaxation, and the couplings in HSE06 and then in the three other methods, in VASP (170 atoms): 10,845 s on 32 vCPUs (Intel Xeon)."]}